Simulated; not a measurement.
{"title": "A matched pair for the selective deposition of Mo: MoCl₅, with EtOH as the inhibitor, on Co(0001) and on SiO₂", "precursor": "MoCl₅ [molybdenum pentachloride]", "inhibitor": "EtOH [ethanol]", "co-reactant": "H₂ [hydrogen]", "series": ["Selective deposition: MoCl₅ [molybdenum pentachloride], after EtOH [ethanol], on two surfaces. The first is each member in turn, and the second is amorphous SiO₂ with 4.1 OH per nm²", "Selective deposition: MoCl₅ [molybdenum pentachloride], after each inhibitor, on two surfaces. The first is bare Co(0001), and the second is amorphous SiO₂ with 4.1 OH per nm²"], "method": "Plane-wave PAW DFT, on periodic slabs. Learned potentials quenched any glass and proposed the poses and paths, and r²SCAN+rVV10 refined the lowest, so it gives the structures, bond lengths and charges. The other functionals' energies are single points on those structures, with hybrids only where the slab has a gap. A lower pose or path may exist, and only a few sorts of first reaction were searched. On a layer those were up to three sorts at what is left of the surface, and one attack on the inhibitor.", "known_errors": "Such calculations failed our test of whether they predict a measured selectivity. A kinetic rule, which we fixed beforehand, turned their energies into a call of growth on one surface, on the other, or with no selectivity. It was right for 22 of 50 published cases (44%), where always saying “no selectivity” is right for 25. Of the 25 selective cases it got 6 and had 3 backwards, and it called 9 of the other 25 selective. Where all the functionals agreed it was right for 19 of 38. On 24 further cases it got 11, as does that same guess. This tests the slabs, the energies and that rule together, and says nothing of any one energy's accuracy. The simpler comparisons of rates that are given here weren't tested themselves, and neither they nor the methods' agreement should be read as a forecast of whether or where a film grows. Each surface is one small, ideal patch, which is taken to stay as it is. A rate is that of the most reactive site that was found, however scarce, so a face with few such sites can seem as reactive as one with many. Steps, grain boundaries, dirt, later reactions, the precursor's decomposition in the gas and the growth of nuclei are left out, so a ratio of first steps' rates isn't a film's selectivity. This method's transition states missed our check against measurements: r²SCAN+rVV10 put 18 of 19, mostly of small molecules on silicon and metals, lower against the gas than experiments do, and was off by 0.38 eV on average (76% of their mean size, or 3.7 decades in a rate at 250 °C), and rev-vdW-DF2 by 0.30 eV (59%). A second check judged r²SCAN+rVV10's mean errors by pass marks that we fixed beforehand. Its measurements are mostly of small molecules, and its desorptions mostly of weakly bound ones, near 200 K. The 55 free-energy barriers to desorption from metals were 22% off, mostly too high, which passes, but is no better than guessing one value for all (rev-vdW-DF2 was 30% off, mostly too low, and misses). Without Au and Ag r²SCAN+rVV10's error is 32%, which would miss. The 31 on bare oxides and graphite were 18% off, which passes (rev-vdW-DF2 was 29% off, and misses). The 20 prefactors of desorption were 1.5 decades off, mostly too high, which only just passes, but is no better than guessing one value for all. The 16 free-energy barriers to a first reaction on metals were 26% off, mostly too low, which misses (rev-vdW-DF2 was 26% off, mostly too low, and misses). The 14 free-energy barriers to a layer's decomposition on metals were 51% off, mostly too high, which misses, and is no better than guessing one value for all (rev-vdW-DF2 was 50% off, and misses). The worst was four times too high, in a perfect layer that left its fragments no free site, and 3 more layers gave no value. The 10 chances that a precursor reacts at a collision were 4.2 decades off, too high in 8, which misses, and is no better than guessing one value for all (rev-vdW-DF2 was 4.0 decades off, too high in 8, and misses). About half of those references are our estimates from the dose that saturates a face, whereas the calculation is for its best site. The 12 chances that H₂ or CH₄ reacts at a collision with a metal were 1.6 decades off, too high in 12, which passes (rev-vdW-DF2 was 1.0 decades off, too high in 10, and passes). The 43 full layers' densities were 27% off, which misses. On metals the outcome was right for 42 of 43 molecules that react on heating, and 18 of 27 that leave whole, which misses. Another 5 of its slowest cases hadn't ended. No rate was checked for a precursor of Mo, Ru or Hf, on a native oxide, or for any precursor on a layer. The SiO₂ slab isn't in its lowest form. The values here count from the slab as it was prepared, unless they say otherwise.", "definitions": "Energies are electronic ones, in eV, with no zero-point term. A binding energy, a top and a reaction energy count from the surface and the molecule apart, and are negative where they lie lower. A reaction's top is its highest saddle, or what stands in for one, and its products may lie higher still. Its barrier is that top above the whole molecule's bound state, as it's given. No barrier was searched between that state and the gas or a path's start, so the desorption barrier is taken as the binding's size. A reaction's values are those of the site where its path was followed, and its product may lie lower at another. A table of the fastest reaction's rates takes each method's own fastest at each temperature. But on a layer each reaction's way in from the gas was followed too, and gives the top where it's the harder step. A layer's loss counts from the intact layer, with any co-reactant apart. It's that of one of the better-held molecules, so a weaker one may go sooner, and the last ones later. A method that has no value for it is given r²SCAN+rVV10's in the fates. Those and the uptakes are a freshly dosed layer's, before any co-reactant. A star marks what is bound to the surface, and ·H a molecule or ligand that has taken up a hydrogen.", "rates": {"about": "Rates are by transition-state theory, from each named method's energies on r²SCAN+rVV10's structures, with a value for each temperature. The spread is the range of the methods' logarithms. rev-vdW-DF2 and optB88-vdW are close kin, so their agreement shows little. Gases are ideal, with their translation, rigid rotation, symmetry number and spin. Calculated vibrations are r²SCAN+rVV10's harmonic ones, of the whole molecule and of the surface's light atoms that it engages. A small imaginary one counts as real, and any under 50 cm⁻¹ is raised to that. Vibrations from the clean face are r²SCAN+rVV10's harmonic ones for the same sort of state without the inhibitor, so they leave out any entropy that crowding takes. Estimated vibrations come from a rule of ours, which turns a gas's rigid motions into soft vibrations and is fitted to calculated ones, so their prefactors are only typical ones. On 919 calculated states, most of them outside that fit, it misses the free energy's thermal part by 12% on average (about 13-fold in a rate at 280 °C), and by far more with bulky ligands, so it's shifted to match a like calculated state where there is one. Every site is taken to cover 0.2 nm², to match the calculated one, to ignore its neighbours and to trap each molecule that strikes it while it's empty. Desorption follows from that by detailed balance. “At once” marks a constant over kT/h, about 10¹³ s⁻¹, where this theory fails and no spread is given. A reaction's rate is how fast an unreacted site is converted for good, if that were its only reaction. A product can fall back until its by-product leaves, or until a further step uses it up, which is assumed to take a second. Only the time that a site spends unreacted is counted, unless a reaction's note says otherwise, so a rate can exceed that step's. A reaction with no barrier, whose product lies below the bound molecule, is taken straight from the gas, with no wait as that molecule, so its rate is an upper limit. A layer's group that leaves as a molecule counts as lost only once it's in the gas. An H atom that splits off an arriving molecule on a metal is assumed not to return. The rate includes the wait for a molecule, so it can't exceed the collisions, and methods that all reach that limit may still differ on the barrier. Tunnelling, other conformers and a weakly bound molecule's free gliding are left out, so the spread isn't the whole error. These are single steps on an ideal face, and not rates of growth.", "celsius": [250, 400, 550], "pressures_Pa": {"precursor": 10, "inhibitor": 100, "co-reactant": 100}}, "surfaces": {"Co(0001)": {"is": "bare Co(0001)", "work_function_eV": {"r²SCAN+rVV10": 5.11}}, "SiO₂": {"is": "amorphous SiO₂ with 4.1 OH per nm²", "note": "This is one patch of 1.5 nm² of one glass, whose sites differ from each other and from other patches'. It has strained small rings, and hollows about 5 Å deep.", "slab's_band_edges_from_the_vacuum_eV": {"r²SCAN+rVV10": {"highest_filled": -8.15, "lowest_empty": -1.93}, "HSE06-D3(BJ)": {"highest_filled": -9.09, "lowest_empty": -1.75}}}}, "precursor_on_the_clean_surfaces": {"Co(0001)": {"cell": "0.84 nm², 64 atoms before the gas, 3×3 k-points and 510 eV", "doubts": ["Some of these results are doubtful; see the notes after them."], "whole_molecule": {"held_by": "3 bonds between its Mo and the face's Co and 10 bonds between its Cl and the face's Co", "shortest_distances_Å": {"its Mo to the face's Co": 2.64, "its Cl to the face's Co": 2.32}, "its_most_stretched_bond": "Mo–Cl, by 22%", "bader_charge_of_the_bound_molecule_e": -1.38, "binding_energy_eV": {"r²SCAN+rVV10": -4.72, "rev-vdW-DF2": -3.93, "optB88-vdW": -3.9, "spread": "0.82 eV (17%)"}, "vibrations": "calculated", "desorption": {"log10_prefactor_per_second_at_400_C": 17.1, "log10_rate_constant_per_second": {"r²SCAN+rVV10": [-27.1, -17.2, -11.0], "rev-vdW-DF2": [-19.4, -11.3, -6.1], "optB88-vdW": [-19.2, -11.0, -5.9], "spread": [7.9, 6.2, 5.1]}}}, "fastest_reaction_by_r²SCAN+rVV10_at_400_C": {"equation": "MoCl₅ → MoCl₄* + Cl*", "doubts": ["Some of these results are doubtful; see the notes after them."], "sort": "scission of its Mo–Cl bond", "bader_charge_of_the_gas's_atoms_at_its_end_e": -1.61, "reaction_energy_eV": {"r²SCAN+rVV10": -5.56, "rev-vdW-DF2": -4.76, "optB88-vdW": -4.7, "spread": "0.86 eV (15%)"}, "vibrations": "calculated", "notes_on_the_results": {"doubts": ["No barrier was found on the path to its product, so its rate is an upper limit.", "Its reaction energy is that of a lower form of the product, to which no way was calculated."]}}, "notes_on_the_results": {"doubts": ["The bound molecule has a bond far longer than in the gas (Mo–Cl, by 22%), so it's only loosely called whole."]}}, "SiO₂": {"cell": "1.45 nm², 101 atoms before the gas, 1×1 k-points and 540 eV", "whole_molecule": {"held_by": "1 bond between its Mo and the face's O and 1 hydrogen bond between its Cl and the face's H", "shortest_distances_Å": {"its Mo to the face's O": 2.28, "its Cl to the face's H": 2.11}, "bader_charge_of_the_bound_molecule_e": -0.04, "binding_energy_eV": {"r²SCAN+rVV10": -1.08, "rev-vdW-DF2": -0.9, "optB88-vdW": -1.18, "HSE06-D3(BJ)": -1.15, "spread": "0.28 eV (26%)"}, "vibrations": "calculated", "desorption": {"log10_prefactor_per_second_at_400_C": 17.6, "log10_rate_constant_per_second": {"r²SCAN+rVV10": [8.3, 10.4, 11.7], "rev-vdW-DF2": [10.0, 11.7, 12.8], "optB88-vdW": [7.4, 9.7, 11.1], "HSE06-D3(BJ)": [7.6, 9.9, 11.3], "spread": [2.6, 2.0, 1.7]}}}, "fastest_reaction_by_r²SCAN+rVV10_at_400_C": {"equation": "O–H* + MoCl₅ → O–MoCl₄* + HCl", "doubts": ["Some of these results are doubtful; see the notes after them."], "sort": "exchange of its Cl with the face's O–H", "lengths_at_its_top_Å": {"O–H, parting": 1.83, "H–Cl, forming": 1.31, "Mo–O, forming": 1.96}, "reaction_energy_with_the_by_product_in_the_gas_eV": {"r²SCAN+rVV10": -0.2, "rev-vdW-DF2": -0.15, "optB88-vdW": -0.4, "HSE06-D3(BJ)": -0.35, "spread": "0.25 eV (125%)"}, "the_same_with_the_product_settled_to_a_lower_form_which_the_rates_do_not_use_eV": {"r²SCAN+rVV10": -0.67, "rev-vdW-DF2": -0.5, "optB88-vdW": -0.65, "HSE06-D3(BJ)": -0.72, "spread": "0.22 eV (33%)"}, "desorption_barrier_of_the_by_product_eV": {"r²SCAN+rVV10": 0.34, "rev-vdW-DF2": 0.31, "optB88-vdW": 0.4, "HSE06-D3(BJ)": 0.37, "spread": "0.09 eV (26%)"}, "vibrations": "calculated", "log10_prefactor_per_second_at_400_C": 13.3, "notes_on_the_results": {"doubts": ["Another proposed path, which might be lower, came to nothing in DFT."]}}, "other_reactions": [{"equation": "MoCl₅ → MoCl₄* + Cl*", "no_result": "DFT followed it, but its top, its product or its rate was unsound, so its values are left out. As calculated it wasn't clearly faster than those that are given, though it might be."}]}}, "inhibitor_on_the_clean_surfaces": {"Co(0001)": {"cell": "0.84 nm², 64 atoms before the gas, 3×3 k-points and 540 eV", "whole_molecule": {"held_by": "1 bond between its O and the face's Co", "shortest_distances_Å": {"its O to the face's Co": 2.12}, "bader_charge_of_the_bound_molecule_e": 0.0, "binding_energy_eV": {"r²SCAN+rVV10": -0.78, "rev-vdW-DF2": -0.63, "optB88-vdW": -0.69, "spread": "0.15 eV (19%)"}, "vibrations": "calculated", "desorption": {"log10_prefactor_per_second_at_400_C": 15.8, "log10_rate_constant_per_second": {"r²SCAN+rVV10": [9.5, 11.0, 11.8], "rev-vdW-DF2": [11.0, 12.1, 12.7], "optB88-vdW": [10.4, 11.6, 12.4], "spread": [1.5, 1.1, 0.9]}}}, "fastest_reaction_by_r²SCAN+rVV10_at_400_C": {"equation": "EtOH → OEt* + H*, by O–H scission", "doubts": ["Some of these results are doubtful; see the notes after them."], "sort": "scission of its O–H bond", "lengths_at_its_top_Å": {"O–H, parting": 1.47}, "bader_charge_of_the_gas's_atoms_at_its_end_e": -0.94, "vibrations": "calculated and estimated", "log10_prefactor_per_second_at_400_C": 12.9, "notes_on_the_results": {"doubts": ["By r²SCAN+rVV10 at 400 °C its H could return within a second, so its rate holds only if that H is carried off."]}}, "other_reactions": [{"equation": "EtOH → C₂H₅O* + H*, by C–H scission"}]}, "SiO₂": {"cell": "1.45 nm², 101 atoms before the gas, 1×1 k-points and 540 eV", "whole_molecule": {"held_by": "1 hydrogen bond between its O and the face's H and 1 hydrogen bond between its H and the face's O", "shortest_distances_Å": {"its O to the face's H": 1.59, "its H to the face's O": 1.91}, "bader_charge_of_the_bound_molecule_e": 0.04, "binding_energy_eV": {"r²SCAN+rVV10": -1.0, "rev-vdW-DF2": -0.98, "optB88-vdW": -1.11, "HSE06-D3(BJ)": -1.01, "ωB97M-V": -0.96, "spread": "0.15 eV (15%)"}, "vibrations": "calculated", "desorption": {"log10_prefactor_per_second_at_400_C": 16.8, "log10_rate_constant_per_second": {"r²SCAN+rVV10": [8.3, 10.2, 11.4], "rev-vdW-DF2": [8.5, 10.4, 11.5], "optB88-vdW": [7.3, 9.4, 10.7], "HSE06-D3(BJ)": [8.2, 10.1, 11.3], "ωB97M-V": [8.7, 10.5, 11.6], "spread": [1.4, 1.1, 0.9]}}}, "fastest_reaction_by_r²SCAN+rVV10_at_400_C": {"equation": "OH* + EtOH → OEt* + H₂O", "doubts": ["Some of these results are doubtful; see the notes after them."], "sort": "condensation of its O–H with the face's O–H group", "lengths_at_its_top_Å": {"O–H, parting": 1.16, "Si–O, forming": 1.79, "H–O, forming": 1.18}, "reaction_energy_with_the_by_product_in_the_gas_eV": {"r²SCAN+rVV10": -0.16, "rev-vdW-DF2": -0.16, "optB88-vdW": -0.21, "HSE06-D3(BJ)": -0.16, "ωB97M-V": -0.19, "spread": "0.05 eV (31%)"}, "desorption_barrier_of_the_by_product_eV": "The products lie under 0.1 eV higher apart than where the path ended, which may be a strained state.", "vibrations": "calculated", "log10_prefactor_per_second_at_400_C": 11.5, "notes_on_the_results": {"doubts": ["A stretch of its way has no located saddle, and a higher one may lie there.", "One of its bonds parts where no saddle was located, so its saddle is that of another stage."]}}, "other_reactions": [{"equation": "EtOH → OEt* + H*, by O–H scission, opening one of the face's Si–O bonds", "notes_on_the_results": {"doubts": ["At 400 °C its product mostly falls back.", "A path with a saddle 0.37 eV lower was passed over, for its poorer product or its other stages."]}}]}}, "inhibitor_layers": {"Co(0001)": {"height_Å": 4.5, "bonds_to_the_face": {"O–Co": {"for_each_molecule": 3.0, "mean_Å": 2.0}}, "share_of_the_face_hidden_from_above": 0.95, "widest_opening_from_above_Å": 0.4, "widest_opening_with_one_missing_Å": 2.7, "energy_of_adding_the_first_eV": {"r²SCAN+rVV10": -1.08, "rev-vdW-DF2": -0.83, "optB88-vdW": -0.92, "spread": "0.25 eV (23%)"}, "loss_by_heat": {"equation": "C₂H₅O* → C₂H₄O + H*", "doubts": ["Some of these results are doubtful; see the notes after them."], "reaction_energy_with_the_by_product_in_the_gas_eV": {"r²SCAN+rVV10": 1.37, "rev-vdW-DF2": 1.07, "optB88-vdW": 1.22, "spread": "0.30 eV (22%)"}, "vibrations": "calculated", "log10_rate_per_molecule_per_second": {"r²SCAN+rVV10": [5.1, 6.9, 8.1], "rev-vdW-DF2": [5.2, 7.0, 8.2], "optB88-vdW": [4.2, 6.2, 7.5], "spread": [1.0, 0.8, 0.7]}, "notes_on_the_results": {"doubts": ["The layer is crowded, in that its weakest molecule gains 0.6 eV less than a lone one in r²SCAN+rVV10. Any one molecule's loss can relieve that, so a fast loss may only thin the layer."]}}}, "SiO₂": {"form": "a layer of C₂H₅O from EtOH, held by O–Si bonds, in place of some of the face's OH (EtOH + OH* → C₂H₅O* + H₂O)", "molecules_in_the_cell": 5, "molecules_per_nm2": 3.4, "height_Å": 2.1, "bonds_to_the_face": {"O–Si": {"for_each_molecule": 1.0, "mean_Å": 1.61}}, "hydrogen_bonds": {"the face's O–H to its O": {"for_each_molecule": 0.2, "mean_Å": 2.04}}, "share_of_the_face_hidden_from_above": 0.62, "widest_opening_from_above_Å": 4.2, "widest_opening_with_one_missing_Å": 4.8, "face's_protons_left_in_the_cell": {"O–H": 1}, "energy_of_adding_the_first_eV": {"r²SCAN+rVV10": -0.2, "rev-vdW-DF2": -0.21, "optB88-vdW": -0.29, "HSE06-D3(BJ)": -0.23, "ωB97M-V": -0.24, "spread": "0.09 eV (45%)"}, "loss_by_heat": {"equation": "C₂H₅O* + H* → EtOH", "doubts": ["Some of these results are doubtful; see the notes after them."], "reaction_energy_with_the_by_product_in_the_gas_eV": {"r²SCAN+rVV10": 2.22, "rev-vdW-DF2": 2.04, "optB88-vdW": 2.22, "HSE06-D3(BJ)": 2.13, "ωB97M-V": 2.23, "spread": "0.19 eV (9%)"}, "vibrations": "calculated", "log10_rate_per_molecule_per_second": {"r²SCAN+rVV10": [-3.4, 0.7, 3.0], "rev-vdW-DF2": [-1.8, 1.7, 3.7], "optB88-vdW": [-3.4, 0.9, 3.3], "HSE06-D3(BJ)": [-2.7, 0.9, 3.1], "ωB97M-V": [-3.6, 0.3, 2.6], "spread": [1.8, 1.4, 1.1]}, "notes_on_the_results": {"doubts": ["Another proposed path, which might be lower, came to nothing in DFT.", "The step C₂H₅O* + H* → EtOH uses up a cell's 1 remaining acidic H, so by itself it can take at most 1 of its 5 molecules, and only thins the layer."]}}, "loss_by_H₂": {"equation": "C₂H₅O* + H₂ → EtOH + H*", "doubts": ["Some of these results are doubtful; see the notes after them."], "reaction_energy_with_the_by_product_in_the_gas_eV": {"r²SCAN+rVV10": 1.33, "rev-vdW-DF2": 1.22, "optB88-vdW": 1.37, "HSE06-D3(BJ)": 1.21, "ωB97M-V": 1.31, "spread": "0.16 eV (12%)"}, "vibrations": "calculated", "log10_rate_per_molecule_per_second": {"r²SCAN+rVV10": [-17.4, -12.7, -9.7], "rev-vdW-DF2": [-16.9, -12.3, -9.4], "optB88-vdW": [-17.4, -12.7, -9.7], "HSE06-D3(BJ)": [-17.2, -12.5, -9.5], "ωB97M-V": [-18.4, -13.4, -10.3], "spread": [1.5, 1.1, 0.9]}, "notes_on_the_results": {"doubts": ["One of its bonds parts where no saddle was located, so its saddle is that of another stage."]}}, "notes_on_the_results": {"doubts": ["By r²SCAN+rVV10 this form wouldn't be taken up in 100 s at 100 Pa and then stay for a second, between 100 and 300 °C, so the layer may not form."]}}}, "precursor_on_a_full_layer": {"Co(0001)": {"note": "These take the layer as given, though r²SCAN+rVV10 doesn't show it to stay at 250 or 400 or 550 °C.", "doubts": ["Some of these results are doubtful; see the notes after them."], "whole_molecule": {"held_by": "the charge that it has traded with the surface, with no bond or hydrogen bond, going by distances", "shortest_distances_Å": {"its Cl to an inhibitor's H": 2.73}, "height_of_its_Mo_above_the_undisturbed_layer's_highest_heavy_atom_Å": 2.9, "bader_charge_of_the_bound_molecule_e": -0.82, "binding_energy_eV": {"r²SCAN+rVV10": -1.9, "rev-vdW-DF2": -1.49, "optB88-vdW": -1.74, "spread": "0.41 eV (22%)"}, "vibrations": "estimated", "desorption": {"log10_prefactor_per_second_at_400_C": 16.8, "log10_rate_constant_per_second": {"r²SCAN+rVV10": [-0.1, 3.7, 6.1], "rev-vdW-DF2": [3.8, 6.8, 8.6], "optB88-vdW": [1.5, 4.9, 7.1], "spread": [3.9, 3.1, 2.5]}}}, "notes_on_the_results": {"doubts": ["The whole precursor binds more strongly once it has entered between the inhibitors, which is listed as a reaction.", "The bound precursor is partly or wholly an ion, with no bond to the face or the layer. Such ions repel, so this binding holds only for about one to a cell, and doesn't show that they would fill the sites. No hybrid checked that transfer of charge, which semilocal functionals tend to overstate."]}}, "SiO₂": {"note": "These take the layer as given, though r²SCAN+rVV10 doesn't show it to stay at 250 or 400 or 550 °C.", "cell": "1.45 nm², with 131 atoms in the slab and its layer, 1×1 k-points and a cutoff of 540 eV", "not_searched": ["The clean face's reaction MoCl₅ → MoCl₄* + Cl* wasn't searched here."], "whole_molecule": {"held_by": "no bond or hydrogen bond, going by distances", "shortest_distances_Å": {"its Cl to an inhibitor's H": 2.81}, "height_of_its_Mo_above_the_undisturbed_layer's_highest_heavy_atom_Å": 0.0, "bader_charge_of_the_bound_molecule_e": 0.0, "binding_energy_eV": {"r²SCAN+rVV10": -0.63, "rev-vdW-DF2": -0.55, "optB88-vdW": -0.85, "HSE06-D3(BJ)": -0.81, "spread": "0.30 eV (48%)"}, "vibrations": "estimated", "desorption": {"log10_prefactor_per_second_at_400_C": 16.5, "log10_rate_constant_per_second": {"r²SCAN+rVV10": [11.9, 13.0, "at once"], "rev-vdW-DF2": [12.6, "at once", "at once"], "optB88-vdW": [9.7, 11.2, 12.2], "HSE06-D3(BJ)": [10.1, 11.6, 12.4], "spread": [2.9, null, null]}}}, "fastest_reaction_by_r²SCAN+rVV10_at_400_C": {"equation": "[C₂H₅O]* + MoCl₅ → Cl* + [C₂H₅O]MoCl₄, where the inhibitor's group is in square brackets", "sort": "an attack at the O that anchors the inhibitor, with a ligand going to the face's Si", "lengths_at_its_top_Å": {"Mo–Cl, parting": 2.57, "O–Si, parting": 2.4, "Mo–O, forming": 1.91, "Cl–Si, forming": 2.2}, "reaction_energy_with_the_by_product_in_the_gas_eV": {"r²SCAN+rVV10": -0.01, "rev-vdW-DF2": 0.01, "optB88-vdW": 0.09, "HSE06-D3(BJ)": -0.03, "spread": "0.12 eV"}, "desorption_barrier_of_the_by_product_eV": {"r²SCAN+rVV10": 0.77, "rev-vdW-DF2": 0.71, "optB88-vdW": 1.03, "HSE06-D3(BJ)": 0.89, "spread": "0.32 eV (42%)"}, "vibrations": "calculated and estimated", "log10_prefactor_per_second_at_400_C": 11.1}, "other_reactions": [{"equation": "O–H* + MoCl₅ → O–MoCl₄* + HCl", "doubts": ["Some of these results are doubtful; see the notes after them."], "r²SCAN+rVV10": {"reaction_energy_with_the_by_product_in_the_gas_eV": 0.05}, "notes_on_the_results": {"doubts": ["Other bonds changed too, or an inhibitor was pushed up, and the energies include that."]}}]}}, "precursor_on_a_layer_with_one_molecule_missing": {"Co(0001)": {"note": "These take the layer as given, though r²SCAN+rVV10 doesn't show it to stay at 250 or 400 or 550 °C.", "not_searched": ["The products of scission of its Mo–Cl bond didn't keep their bonds as DFT relaxed them."], "whole_molecule": {"held_by": "bonding of its Mo to the face's Co and bonding of its Cl to the face's Co", "shortest_distances_Å": {"its Cl to the face's Co": 2.34, "its Mo to the face's Co": 2.42}, "height_of_its_Mo_above_the_undisturbed_layer's_highest_heavy_atom_Å": -1.6, "bader_charge_of_the_bound_molecule_e": -1.69, "binding_energy_eV": {"r²SCAN+rVV10": -3.85, "rev-vdW-DF2": -2.97, "optB88-vdW": -3.09, "spread": "0.88 eV (23%)"}, "vibrations": "estimated", "desorption": {"log10_prefactor_per_second_at_400_C": 17.9, "log10_rate_constant_per_second": {"r²SCAN+rVV10": [-17.9, -9.9, -4.8], "rev-vdW-DF2": [-9.4, -3.3, 0.6], "optB88-vdW": [-10.5, -4.2, -0.2], "spread": [8.5, 6.6, 5.4]}}}, "notes_on_the_results": {"doubts": ["The search met a form of the layer that lies 0.18 eV below the one that it was given, and its energies count from that."]}}, "SiO₂": {"note": "These take the layer as given, though r²SCAN+rVV10 doesn't show it to stay at 250 or 400 or 550 °C.", "cell": "1.45 nm², with 125 atoms in the slab and its layer, 1×1 k-points and a cutoff of 540 eV", "not_searched": ["The clean face's reaction MoCl₅ → MoCl₄* + Cl* wasn't searched here."], "whole_molecule": {"held_by": "bonding of its Mo to the face's O", "shortest_distances_Å": {"its Mo to the face's O": 2.25}, "height_of_its_Mo_above_the_undisturbed_layer's_highest_heavy_atom_Å": 1.5, "bader_charge_of_the_bound_molecule_e": -0.09, "binding_energy_eV": {"r²SCAN+rVV10": -1.08, "rev-vdW-DF2": -0.94, "optB88-vdW": -1.16, "HSE06-D3(BJ)": -1.12, "spread": "0.22 eV (20%)"}, "vibrations": "estimated", "desorption": {"log10_prefactor_per_second_at_400_C": 17.6, "log10_rate_constant_per_second": {"r²SCAN+rVV10": [7.7, 9.9, 11.3], "rev-vdW-DF2": [9.0, 11.0, 12.2], "optB88-vdW": [6.9, 9.3, 10.8], "HSE06-D3(BJ)": [7.4, 9.7, 11.1], "spread": [2.1, 1.7, 1.4]}}}, "other_reactions": [{"equation": "[C₂H₅O]* + MoCl₅ → Cl* + [C₂H₅O]MoCl₄, where the inhibitor's group is in square brackets", "r²SCAN+rVV10": {"reaction_energy_with_the_by_product_in_the_gas_eV": -0.03}}]}}, "comparison": {"about": "These are calculated steps on ideal slabs, and no forecast of whether or where a film grows, even where the methods agree. A rule that we built on such steps called 22 of 50 published cases of selective deposition rightly (44%), where always saying “no selectivity” gets 25. What follows comes from the same states as the rates above. The precursor's uptake is how often an empty site gains it for at least a second. Where the bound molecule stays that long, every collision is assumed to count, less any that a calculated saddle before that state turns back. Otherwise it's the collisions times the chance of its likeliest reaction that leaves its central atom there. It has a range where a product can fall back or carry that atom off, or where the whole molecule, if it ignored its neighbours, would fill most sites but leaves within a second, as the further step that uses that state up takes a second or no time. Where r²SCAN+rVV10 has a by-product leave within that second, its calculated exit is the further step, and gives no range. By our own criterion the inhibitor stays where a lone molecule takes the layer's form within 100 s at 100 Pa, and then can't return to the gas within a second. A form that loses an H to a metal, or an acidic one to a bare metallic nitride's N or a metal's adsorbed O (whose hop to the metal is assumed), stays instead unless it's over 0.2 eV uphill in free energy, with that H adsorbed or gone as H₂ at 0.1 Pa, and always where we lack the H's energy. The layer is then taken to be complete, unless heat removes one of its molecules, or takes one over the top of a scission on a metal (other than a β hydrogen's), within a second, which may only thin it, and the precursor then has no rate. Nor has it where a form that wouldn't last crosses such a top, or loses one of two fragments other than H, sooner than it returns to the gas. Otherwise, where no form stays the surface is taken to be clean, though a few molecules may still break there, and where only another form does, whose layer wasn't calculated, the precursor has no rate. A layer is full by our own cut-off on what a further molecule gains, and a missing molecule's site is as it was before the inhibitor came. Further bonds, cross-links and reactions of a molecule's leftover ligands are left out, and only a few sorts of loss were searched. A form that has given off a by-product is assumed not to return, though on a hydroxylated oxide it might, by taking a neighbouring OH's proton.", "the_inhibitor's_fate": {"Co(0001)": {"r²SCAN+rVV10": ["thins or decomposes", "thins or decomposes", "thins or decomposes"], "rev-vdW-DF2": ["thins or decomposes", "thins or decomposes", "thins or decomposes"], "optB88-vdW": ["thins or decomposes", "thins or decomposes", "thins or decomposes"]}, "SiO₂": {"r²SCAN+rVV10": ["reacts too slowly to stay", "is thinned by heat", "is thinned by heat"], "rev-vdW-DF2": ["reacts too slowly to stay", "reacts too slowly to stay", "is thinned by heat"], "optB88-vdW": ["reacts too slowly to stay", "is thinned by heat", "is thinned by heat"], "HSE06-D3(BJ)": ["reacts too slowly to stay", "reacts too slowly to stay", "reacts too slowly to stay"], "ωB97M-V": ["reacts too slowly to stay", "reacts too slowly to stay", "reacts too slowly to stay"]}}, "log10_of_the_precursor's_uptake_on_Co(0001)_over_that_on_SiO₂": {"without the inhibitor": {"r²SCAN+rVV10": [1.0, 1.8, 2.2], "rev-vdW-DF2": [2.0, 2.5, 2.8], "optB88-vdW": [0.0, 0.4, 1.0], "spread": [2.0, 2.1, 1.8]}}, "at_400_C": {"the inhibitor": "By r²SCAN+rVV10, on Co(0001) the inhibitor thins or decomposes, and on SiO₂ it is thinned by heat. On Co(0001) the layer's form lasts only if the H that it loses is carried off. On Co(0001) heat removes a better-held molecule of the layer in about 10^-7 s (C₂H₅O* → C₂H₄O + H*, +1.4 eV). What that leaves can differ from the calculated gap. On SiO₂ heat removes a better-held molecule of the layer in very roughly 10^-1 s (C₂H₅O* + H* → EtOH, +2.2 eV), but that uses up the acidic H, and so only thins it. What that leaves can differ from the calculated gap. By rev-vdW-DF2, HSE06-D3(BJ) and ωB97M-V, on SiO₂ it reacts too slowly to stay.", "without the inhibitor": "By r²SCAN+rVV10, on Co(0001) the precursor binds by 4.7 eV and stays, and is assumed to be taken up at every collision, which is an upper limit, as any barrier on its way in is left out. On Co(0001) its bound state already has a bond far longer than in the gas, and so is partly reacted. On SiO₂ the precursor is taken up by reacting (O–H* + MoCl₅ → O–MoCl₄* + HCl), at about 10^2 s⁻¹. On SiO₂ that reaction may have an easier way than the one that is given, so the rate may be too low. Its calculated uptake is at least tenfold faster on Co(0001) by r²SCAN+rVV10 and rev-vdW-DF2, but within tenfold on the two by optB88-vdW. It's over 1 s⁻¹ on both by all 3 methods."}}, "run_times": {"about": "Measured hours of all the calculations that this pair draws on, most of which other records share. A card is a GPU.", "programs": ["dft", "dft", "PET-MAD-S 1.6.0", "PET-OMat-S 1.0.0", "simple-dftd3 1.7"], "r²SCAN+rVV10": {"core_hours": 3313.58}, "rev-vdW-DF2": {"core_hours": 211.98}, "optB88-vdW": {"core_hours": 210.43}, "HSE06-D3(BJ)": {"core_hours": 1.73, "card_hours": 0.27}, "ωB97M-V": {"core_hours": 0.88, "card_hours": 0.2}, "searches, and other runs": {"core_hours": 845.43, "card_hours": 0.25}}}